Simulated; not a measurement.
{"material": "amorphous Zn₆₉W₁₉Sn₁₂ oxide", "nominal_atomic_percent": {"O": 60.0, "Sn": 4.8, "W": 7.6, "Zn": 27.6}, "how_its_cells_were_made": "The learned potential PET-MAD-S 1.6 cooled 6 melts of about 101 atoms (starting temperature 2300 to 3800 K) at 51 to 83 K/ps, with its pressure corrected to DFT's, to 45% of their starting temperature, and then to 300 K in a few ps. VASP, in r²SCAN+rVV10 without spin, then relaxed each glass's atoms and volume at 0 K. Springs kept the hot anions from pairing. So fast a quench leaves more disorder than a real glass has, and the composition may really crystallise or unmix.", "cell": "Number 6 of 6. One cell's values scatter about the glass's.", "atoms_in_the_cell": {"O": 62, "Sn": 5, "W": 8, "Zn": 28}, "structure": {"method": "A learned potential's quench, last relaxed in r²SCAN+rVV10 by our DFT code.", "cubic_cell_side_angstrom": 10.993, "positions_angstrom": {"O": [[7.56, 9.79, 6.67], [5.69, 9.52, 9.51], [3.65, 7.01, 9.62], [3.66, 10.55, 5.45], [6.43, 7.0, 9.02], [2.23, 3.9, 8.35], [1.63, 5.35, 1.01], [7.98, 3.37, 4.12], [3.25, 7.74, 2.58], [3.32, 10.2, 8.35], [3.68, 4.17, 3.27], [6.31, 5.17, 2.53], [1.18, 10.09, 3.88], [9.26, 5.8, 9.8], [0.36, 3.71, 3.04], [0.46, 7.02, 3.22], [10.52, 3.45, 6.47], [7.41, 8.21, 0.72], [5.24, 4.79, 8.41], [9.53, 0.57, 7.98], [0.43, 10.93, 10.17], [5.14, 7.93, 7.11], [8.59, 10.66, 0.73], [8.47, 3.0, 9.13], [0.03, 0.67, 1.72], [1.64, 1.21, 7.44], [9.24, 5.87, 4.91], [5.32, 8.87, 4.24], [6.79, 0.68, 8.98], [7.54, 2.23, 6.56], [4.16, 0.77, 10.43], [9.67, 9.04, 2.34], [7.95, 10.46, 3.59], [0.11, 6.62, 7.16], [1.91, 4.81, 5.28], [9.84, 1.27, 4.26], [1.84, 1.75, 4.47], [5.05, 6.72, 1.06], [3.48, 0.21, 2.39], [9.21, 6.04, 2.01], [7.47, 7.97, 3.3], [4.54, 3.6, 5.94], [5.97, 10.29, 1.9], [0.89, 6.0, 9.52], [2.27, 2.25, 1.1], [0.25, 3.09, 9.94], [0.51, 9.95, 6.65], [4.74, 1.51, 7.76], [3.94, 4.55, 0.12], [2.22, 8.01, 5.0], [9.81, 8.61, 5.08], [1.29, 9.03, 1.48], [10.18, 8.14, 10.74], [9.15, 3.34, 1.28], [5.94, 1.14, 4.39], [9.26, 8.08, 8.08], [3.41, 6.02, 6.94], [1.0, 8.57, 8.89], [5.58, 2.78, 1.34], [6.85, 4.73, 10.77], [7.93, 5.23, 7.11], [4.64, 6.33, 4.63]], "Sn": [[8.74, 4.05, 5.77], [1.8, 0.22, 5.71], [4.78, 10.7, 3.71], [9.38, 7.34, 3.55], [10.64, 9.92, 0.69]], "W": [[10.79, 7.34, 9.13], [5.56, 4.53, 0.95], [4.74, 0.03, 8.98], [4.62, 6.5, 8.22], [8.09, 1.57, 8.18], [1.71, 8.36, 3.14], [7.65, 9.65, 1.88], [3.69, 4.84, 4.92]], "Zn": [[8.11, 4.38, 2.48], [9.12, 6.74, 6.68], [0.59, 2.68, 8.04], [0.61, 3.18, 4.88], [1.51, 5.32, 7.26], [4.0, 8.41, 5.64], [4.09, 1.6, 1.19], [9.6, 3.96, 10.53], [10.09, 10.38, 3.95], [3.97, 3.32, 7.97], [1.28, 10.54, 8.52], [2.13, 3.8, 2.18], [8.68, 6.84, 0.31], [5.47, 1.85, 6.03], [0.79, 1.61, 0.03], [7.47, 5.26, 8.96], [1.79, 4.35, 10.25], [5.73, 7.91, 10.69], [6.9, 8.65, 8.03], [5.59, 7.12, 2.99], [1.7, 0.89, 2.7], [9.51, 9.79, 6.95], [10.06, 2.22, 2.53], [10.98, 5.3, 1.99], [7.89, 1.39, 4.22], [7.16, 9.15, 4.95], [3.16, 6.48, 0.66], [0.62, 8.11, 6.03]]}}, "density": {"method": "The volume that VASP's r²SCAN+rVV10 gave after the learned potential's quench.", "known_error": "It was 4% from the measured density (root mean square) in 45 oxide glasses and dense films.", "g_per_cm3": 6.11}, "thermal_conductivity": {"method": "Calculated by the harmonic theory of Allen and Feldman, in r²SCAN+rVV10 without spin, by our plane-wave PAW DFT code. That relaxed the cell's atoms again at its volume, to 0.003 eV/Å, and found its force constants by perturbation theory, at 500 eV and Γ. They were interpolated to 4×4×4 wavevectors, with the long-ranged forces of the Born charges. A mode's diffusivity sums its couplings to the others by the heat flux, and we gave that sum's delta function a Gaussian's standard deviation of 0.92 meV, which is four spacings of the lower half of the modes. The modes have Bose–Einstein statistics, and the structure is frozen at every temperature. Anharmonicity, the long free paths of sound waves, any electrons' heat and a film's interfaces are left out.", "known_error": "It usually reads low, and it failed its check on films. For about 55 bulk oxide glasses at room temperature, it gave a median 0.8 of the measured value, and 0.65 to 1.1 for eight in ten. About a quarter of those were measured as diffusivities, which we multiplied by our own heat capacities. For 19 oxide and nitride films the median was 0.8 too, but that range was 0.5 to 1.6, and it predicted the changes between one laboratory's films no better than assuming none. In–Zn and In–Ga–Zn oxides read 0.45 to 0.75, and no oxide of Hf or Zr could be checked. Other temperatures are nearly unchecked, and the cold values can be much lower still, as Si₃N₄'s was at 100 K.", "at_300_k_w_per_m_k": 0.61, "along_x_y_and_z_at_300_k_w_per_m_k": [0.597, 0.611, 0.622], "by_temperature_w_per_m_k": {"100 K": 0.37, "150 K": 0.47, "200 K": 0.535, "250 K": 0.579, "300 K": 0.61, "400 K": 0.649, "500 K": 0.67, "600 K": 0.683}}, "dielectric_response": {"method": "Perturbation theory in r²SCAN+rVV10 by our DFT code, on a shifted 2×2×2 mesh, with the ions' part from the harmonic modes at Γ. One soft mode can dominate that part in a cell.", "known_error": "These weren't themselves checked against measurements. In 356 oxide cells both constants were a median 2% above those of a method in VASP, whose static constant erred by about 25% against measured oxides. That one was 1.6 to 1.8 times too high for five of nine films with much La or Zr, and only 0.4 to 0.6 of the four highest measured constants, those of Nb₂O₅, SrTa₂O₆, LaLuO₃ and a bismuth borate.", "electronic_dielectric_constant": 4.0, "static_dielectric_constant": 13.3, "mean_born_charges_e": {"O": -1.97, "Sn": 3.93, "W": 5.05, "Zn": 2.22}}, "run_times": ["r²SCAN+rVV10 relaxation, perturbation theory with a field and Allen–Feldman sums in our DFT code (103 atoms): 870 s on 16 vCPUs (AMD EPYC)."]}